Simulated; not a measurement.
{"formula": "Rb2PbNpS4", "space_group": "P2/m", "property": "electric field gradients and quadrupole couplings", "method": {"name": "r²SCAN+rVV10", "program": "dft", "known_error": "In our tests on 74 crystals, none a known magnet or with a U, 83 quadrupole couplings lay typically 10% from the measured ones, but small ones can be far off, and in four salts with nearly degenerate d orbitals Fe's Mössbauer splittings were mostly 1.6 to 3 times too large."}, "notes": ["The gradients are for atoms at rest. Vzz is the tensor's principal value of largest size. A coupling is the size of eQVzz/h, for the isotope's tabulated quadrupole moment Q (Stone, IAEA, INDC(NDS)-0833, 2021). A site's number counts its element's sites in the structure's order.", "Spin–orbit coupling is left out, which can move the gradients at and beside Pb and Np. In our tests it moved some heavy elements' by next to nothing, and Bi's in Bi₂Se₃ by over half.", "We haven't compared a gradient at Pb with measurement, so the known error doesn't cover it.", "The gradients are those of the magnetic state, whose order, uneven filling of the orbitals or slight distortion can give a site a gradient or an asymmetry that the structure's symmetry forbids. Where it makes a site's atoms differ, the largest is given. An NQR line leaves out the hyperfine field of that order, which would split it.", "The remaining notes are on the crystal's structure and ground state.", "A partly filled 5f shell has several states in r²SCAN, and a calculation can end in one that is up to 0.1 eV per atom above the lowest, with another gap and another ranking of the magnetic orders.", "The ground state's moments on neptunium are the spins alone, without the orbital moments that spin–orbit coupling brings. The real moments on neptunium, and their order, may be quite different, or they may vanish.", "r²SCAN puts the filled 5f levels of neptunium too high and the empty ones too low, so the real gap may be much wider than r²SCAN's.", "r²SCAN+rVV10 can choose the wrong magnetic order, or give one to a crystal that really has none."], "values": {"sites": {"Rb1": {"Vzz_1e21_V_per_m2": -4.37, "asymmetry": 0.34, "Vzz_axis": "at 42° to its shortest bond (to S)", "isotope": "87Rb", "quadrupole_coupling_size_MHz": 14.1, "highest_NQR_line_MHz": 7.19}, "Rb2": {"Vzz_1e21_V_per_m2": -6.44, "asymmetry": 0.3, "Vzz_axis": "at 42° to its shortest bond (to S)", "isotope": "87Rb", "quadrupole_coupling_size_MHz": 20.8, "highest_NQR_line_MHz": 10.6}, "Pb": {"Vzz_1e21_V_per_m2": 3.61, "asymmetry": 0.13}, "Np": {"Vzz_1e21_V_per_m2": null}, "S1": {"Vzz_1e21_V_per_m2": -1.88, "asymmetry": 0.51, "isotope": "33S", "quadrupole_coupling_size_MHz": 3.15, "highest_NQR_line_MHz": 1.64}, "S2": {"Vzz_1e21_V_per_m2": 1.62, "asymmetry": 0.78, "isotope": "33S", "quadrupole_coupling_size_MHz": 2.73, "highest_NQR_line_MHz": 1.49}}}, "structure": {"cell": {"a": 7.336, "b": 4.165, "c": 7.888, "beta": 107.23}, "sites": [["Rb", "1a", 0, 0, 0], ["Rb", "1e", 0.5, 0.5, 0], ["Pb", "1f", 0, 0.5, 0.5], ["Np", "1g", 0.5, 0, 0.5], ["S", "2m", 0.2625, 0, 0.6989], ["S", "2n", 0.2879, 0.5, 0.3055]], "relaxed_in": "r²SCAN+rVV10", "starting_structure": "a calculated one from the Alexandria database"}, "ground_state": {"method": "r²SCAN+rVV10", "program": "dft", "energy_above_hull_meV_per_atom": 0, "magnetic_order": "antiferromagnetic"}, "notes_on_the_results": {"notes": ["In 10²¹ V/m², Vzz comes out as +16.3 (asymmetry 0.41) at Np. That isn't given as a value, since the f shell may be partly filled, and this calculation can't be relied on for which of its orbitals are filled."]}, "run_times": {"this_property": ["r²SCAN+rVV10 single point with electric field gradients (16 atoms, 84 k-points, spin-polarised): 1.8 min on 16 vCPUs (Intel Xeon)."]}}